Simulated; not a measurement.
{"formula": "Al4CO4", "space_group": "Cmc2_1", "property": "point defect", "of": {"defect": "Al on C's site"}, "method": {"name": "r²SCAN supercell at one k-point, searched from several starting structures in PBEsol, relaxed in VASP, given its energies by single points in our DFT code, corrected for its size, and set against HSE06's band edges", "program": "VASP 6.6.1 for the supercells' structures, with our DFT code for their energies, our DFT code for the band edges and the permittivity, and pydefect 0.10.1 for the correction", "known_error": "This sort of defect wasn't checked systematically, but donors' levels deeper than 0.1 eV were 0.4 eV from measured ones on average, and anion vacancies' 0.6 eV; formation energies were 0.5 eV off for Schottky and Frenkel pairs, nearly all in halides, and a like calculation of neutral oxygen vacancies was 0.8 eV off. All those tests but the oxygen vacancies' had VASP's energies for the supercells, and not our DFT code's. The cells weren't relaxed again in our DFT code, which would usually change the energies only slightly. A capture's relaxation and emission peak are more sensitive to that."}, "notes": ["Charges from +3 to −1 were calculated, in a supercell of 72 atoms whose images lie 10.3 Å apart. There, at one mean-value k-point, away from Γ, VASP relaxed 14 defect structures with PBEsol, and then, with r²SCAN, the best at each charge that the defect held. A relaxation stops, often at its first step in the second functional, once it is predicted to gain under 4 meV more in the first or 8 meV in the second, and that gain is counted. One that runs out of steps may have up to 50 meV left. The size correction (after Kumagai and Oba) uses a static permittivity of 5.7 to 6.3 by axis.", "The remaining notes are on the crystal's structure and ground state.", "The gap in r²SCAN is typically 20 to 30% too narrow, by our tests."], "values": {"host_band_gap_eV": 5.18, "stable_charges": [3, 2, 1, -1], "further_charges_may_be_stable": true, "transition_levels": [{"charges": "+3/+2", "above_valence_band_eV": null, "below_conduction_band_eV": null}, {"charges": "+2/+1", "above_valence_band_eV": 2.11, "below_conduction_band_eV": 3.07}, {"charges": "+1/-1", "above_valence_band_eV": 3.51, "below_conduction_band_eV": 1.67}], "formation_energy_with_fermi_level_at_valence_band_top_eV": {"+3": null, "+2": 1.22, "+1": 3.33, "0": 6.96, "-1": 10.36}, "formation_energy_with_fermi_level_in_mid_gap_eV": 5.92, "growth_for_these_energies": {"favours_the_defect": "most", "chemical_potentials_from_elements_at_0_K_eV": {"Al": 0.0, "C": -0.53}, "in_equilibrium_with": ["elemental Al", "solid Al₂O₃ from the Materials Project"]}, "opposite_growth": {"chemical_potentials_from_elements_at_0_K_eV": {"Al": -0.4, "C": 0.0}, "in_equilibrium_with": ["elemental C", "solid Al₂O₃ from the Materials Project"], "adds_to_formation_energy_eV": 0.93}, "unpaired_electrons": {"+3": 0, "+2": 1, "+1": 0, "-1": 0}, "capture_of_a_carrier": {"charge_before": -1, "captures": "hole", "zero_phonon_line_eV": 3.39, "relaxation_energy_eV": 0.56, "mean_phonon_energy_meV": null, "huang_rhys_factor": null, "classical_barrier_to_nonradiative_capture_eV": null, "emission_peak_if_radiative_eV": 2.84, "emission_width_at_300_K_eV": 0.56}}, "structure": {"cell": {"a": 5.738, "b": 8.539, "c": 9.095}, "sites": [["Al", "4a", 0, 0.0619, 0], ["Al", "4a", 0, 0.3986, 0.0804], ["Al", "8b", 0.2288, 0.3359, 0.7904], ["C", "4a", 0, 0.1952, 0.1747], ["O", "4a", 0, 0.1952, 0.8448], ["O", "4a", 0, 0.4418, 0.7008], ["O", "8b", 0.2449, 0.0652, 0.4661]], "relaxed_in": "r²SCAN", "starting_structure": "a measured one from the Crystallography Open Database"}, "ground_state": {"method": "r²SCAN", "program": "our DFT code", "energy_above_hull_meV_per_atom": 0, "magnetic_order": "none"}, "notes_on_the_results": {"notes": ["Aligned by the mean electrostatic potential, HSE06's valence-band top lies 0.62 eV below r²SCAN's, and its conduction-band bottom 0.22 eV above r²SCAN's, whose gap is 4.35 eV with the supercell's settings. Unless it is said below, a deep level stays put while those edges move, so its depth changes by that edge's shift.", "The formation energies and levels are from single points in our DFT code with r²SCAN, at the same k-point, on the structures that VASP relaxed: the perfect cell's and the defect's at charges of +3, +2, +1, 0 and −1. The elements' energies are our DFT code's too, as the chemical potentials are. The structures, the spins, the orbitals that decide which states count and the relaxation that follows a capture are VASP's. So are r²SCAN's own gap and band edges above, and the energy by which the perfect crystal traps a carrier, which therefore compares only roughly with the energies here.", "The level (+1/−1) takes more than one electron at once (negative U), and there the charge 0 lies 0.12 eV higher.", "At a charge of −1, it has 4 Al at 2.26 to 2.43 Å, where C had 4 Al at 1.90 to 1.96 Å, and lies 0.6 Å off the site, and one O atom has moved 0.8 Å away from the defect's site. At a charge of +1, it has 1 O at 1.84 Å, where C had 4 Al at 1.90 to 1.96 Å, and lies 1.0 Å off the site, and one Al atom has moved 1.6 Å off its site. At a charge of +2, with one unpaired electron and 60% of the atoms' spin on three Al and one O, it has 1 O at 1.79 Å, where C had 4 Al at 1.90 to 1.96 Å, and lies 1.1 Å off the site, and one Al atom has moved 1.8 Å off its site. At a charge of +3, it has 3 O at 1.89 to 2.30 Å, where C had 4 Al at 1.90 to 1.96 Å, and lies 2.4 Å off the site, and one Al atom has moved 1.4 Å away from the defect's site.", "At a charge of −1 the defect can capture a hole from the valence-band top, which frees 3.39 eV. The atoms then rearrange, by 13.9 amu^½ Å in mass-weighted distance, and give 0.56 eV to phonons, so the emission peaks at 2.84 eV. Of that relaxation, 0.31 eV is the correction for the cell's size, mostly for the ions' polarisation beyond it. The motion and its forces are only those within the cell. An atom moves by 1.5 Å or more, so that distance is too long if a like site lies nearer. By the forces that set off that motion, the phonons' mean energy is 96 meV, and so the Huang–Rhys factor is 5.8. That makes the band 0.54 eV wide at half its height in the cold, and 0.56 eV at 300 K. The two states' parabolas cross 3.6 eV up, which is the classical barrier to capture without light. Any error in HSE06's gap passes into these energies. This capture is at the level (0/−1), 3.39 eV above the valence-band top and 1.79 eV below the conduction-band bottom. That isn't among the levels above, since the state at a charge of 0 misses being stable by 0.12 eV where it comes nearest. In that state, with one unpaired electron and 47% of the atoms' spin on three Al, it has 1 O at 1.87 Å, where C had 4 Al at 1.90 to 1.96 Å, and lies 1.0 Å off the site, and one Al atom has moved 1.6 Å off its site. One pair of parabolas doesn't describe so long a move, so the phonons' energy, the Huang–Rhys factor and the barrier can't be trusted. The hole is taken from its band's edge, though by this method it first traps itself in this crystal, by 0.84 eV, which would lower the zero-phonon line by as much. In our tests in GaN, this method's emission peaks were 0.15 to 0.9 eV too low.", "Where this defect's charge is +3, an atom has left its site, or a carrier lies some way off, so the defect has no clear centre. The size correction's point charge is then put at whichever of several places, among the defect's parts, makes the correction largest. One point charge describes so extended a defect only roughly, so that energy and its levels are less sure.", "O₂ is taken as no richer than at 1000 K and 1 bar, and all else is at 0 K. With the Fermi level near enough to the valence-band top its energy may be below zero, and if so it would form until it had pushed the Fermi level back.", "The size correction reaches 3.2 eV, so the energy at a charge of +3 and +2 is less sure. The charge +2 is stable by only 0.11 eV, which is within this method's error, so it may not be stable at all. No charge more positive than +3 was calculated, though it may reach one, so a level may be missing, and the formation energy too high. At a charge of +3 it has moved so far that it is really an interstitial beside a vacancy. Only the nearest neighbours are listed, so longer bonds may be left out. HSE06 often makes so wide a gap too narrow, by a few tenths of an eV or, in the widest, by over 2 eV, so levels may lie further from one edge or both than is given, and one just inside the true gap may be missed. The edges' error also passes into the formation energies of charged states, and of those with a shallow or localised carrier.", "At one or more charges, the potentials at the distant atoms, on which the correction for the supercell's size is aligned, disagree among themselves. So that correction is unusually uncertain there, and the values that it's likeliest to spoil aren't given."]}, "run_times": {"this_property": ["Our DFT code, r²SCAN single point, 7 runs: from 20 s (72 atoms, 1 k-point) to 1.8 min (72 atoms, 1 k-point, charged cell) on 4 vCPUs (Intel Xeon), summing to 8.9 min.", "Our DFT code, HSE06 single point with band energies (18 atoms, 32 k-points, bands at 2 k-points): 55 s on 16 vCPUs (Intel Xeon).", "Our DFT code, r²SCAN single point with band energies (18 atoms, 108 k-points, bands at 4 k-points): 9 s on 4 vCPUs (AMD EPYC).", "Our DFT code, r²SCAN DFPT Γ-point phonons, permittivity and Born charges with their ground state (18 atoms, 48 k-points, further k-points of its own for the field's response): 18 s on 16 vCPUs (AMD EPYC).", "pydefect, finite-size charge corrections, 16 runs: 2 to 3 s each on 4 vCPUs, summing to 43 s.", "Its runs, timed or not, include those on the perfect crystal, and any on an element, but not those behind its hull of competing phases."]}}